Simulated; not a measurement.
{"formula": "Bi2Mo3O12", "space_group": "P2_1/c", "property": "effective masses", "method": {"name": "r²SCAN without spin–orbit coupling or phonons, as the bare bands' conductivity masses, averaged over each edge's carriers at 300 K", "program": "The DFT code and BoltzTraP2 26.3.1", "known_error": "Without spin–orbit coupling, masses in compounds of Tl, Pb, Bi, Po or At can be far off, and in our tests on two lead chalcogenides were about four times the measured ones or more."}, "notes": ["A carrier's mass is the harmonic mean over directions.", "The distance to the next band is the least at one k-point, among the states within 0.1 eV of the edge.", "Spin–orbit coupling on its heavy atoms can change the masses markedly.", "Coordinates of k are in the reciprocal axes of the conventional cell.", "The remaining notes are on the crystal's structure and ground state.", "With spin–orbit coupling a gap in r²SCAN is usually too narrow, so it needn't be nearer the real one than the gap without."], "caution": "The crystal's structure or ground state is in some doubt; see the notes after the results.", "structure": {"cell": {"a": 7.709, "b": 11.463, "c": 11.951, "beta": 114.61}, "sites": [["Bi", "4e", 0.09, 0.1294, 0.4181], ["Bi", "4e", 0.2634, 0.6329, 0.7562], ["Mo", "4e", 0.0435, 0.6139, 0.4191], ["Mo", "4e", 0.2601, 0.1321, 0.8006], ["Mo", "4e", 0.4241, 0.6501, 0.1073], ["O", "4e", 0.0444, 0.2087, 0.8007], ["O", "4e", 0.0606, 0.0542, 0.2394], ["O", "4e", 0.1276, 0.2108, 0.0783], ["O", "4e", 0.1345, 0.5493, 0.5777], ["O", "4e", 0.1564, 0.0584, 0.6603], ["O", "4e", 0.2219, 0.6962, 0.1489], ["O", "4e", 0.2319, 0.7043, 0.4328], ["O", "4e", 0.2962, 0.5606, 0.9791], ["O", "4e", 0.3035, 0.0289, 0.9111], ["O", "4e", 0.3754, 0.2069, 0.4284], ["O", "4e", 0.4568, 0.0503, 0.2799], ["O", "4e", 0.4881, 0.185, 0.7973]], "relaxed_in": "r²SCAN", "starting_structure": "a calculated one from the Materials Project"}, "values": {"electron_mass_mₑ": 2.6, "electron_masses_by_direction_mₑ": {"at 2° from a": 1.5, "along b": 3.0, "at 2° from the normal to the ab plane": 8.1}, "electron_density_of_states_mass_mₑ": 3.7, "effective_density_of_conduction_states_at_300_K_per_cm3": 1.8e+20, "conduction_bottom_at": "near k = (0.03, 0, 0.11)", "distance_to_the_next_conduction_band_eV": 0.0, "hole_mass_mₑ": 2.0, "hole_masses_by_direction_mₑ": {"at 2° from a": 1.3, "at 2° from the normal to the ab plane": 2.1, "along b": 4.7}, "hole_density_of_states_mass_mₑ": 3.1, "effective_density_of_valence_states_at_300_K_per_cm3": 1.4e+20, "valence_top_at": "near k = (0.17, 0, 0.33)", "distance_to_the_next_valence_band_eV": 0.0}, "ground_state": {"method": "r²SCAN", "program": "dft", "energy_above_hull_meV_per_atom": 0, "magnetic_order": "none"}, "notes_on_the_results": {"notes": ["The remaining notes are on the crystal's structure and ground state.", "The ground state's band edges weren't searched for again with spin–orbit coupling, so its gap with that may be too wide.", "Without spin–orbit coupling, a wide gap in r²SCAN of an oxide of Bi is typically within about 10% of the measured edge of absorption."]}, "run_times": {"this_property": ["r²SCAN single point with band energies, 7 runs (68 atoms, 12 k-points): from 18 s (bands at 2 k-points) to 4.3 min (bands at 320 k-points) on 16 vCPUs (AMD EPYC), summing to 16 min.", "BoltzTraP2, band interpolation and Boltzmann transport (68 atoms, 14 bands, 560 irreducible k-points): 15 s on 4 vCPUs (AMD EPYC).", "Together these used 4.3 vCPU-hours."]}}